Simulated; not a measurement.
{"formula": "Sr2SnS3F2", "space_group": "Pnma", "property": "vacancy", "of": {"defect": "S vacancy", "site": ["S", "8d", 0.2571, 0.6326, -0.0137], "charge": 0}, "method": {"name": "r²SCAN supercell, relaxed in a fixed cell", "program": "dft", "known_error": "In 25 pure metals the vacancy's energy was 0.3 eV from the measured one on average and up to 1.1 eV off, and five vacancies other than O's in compounds with a gap were 0.2 to 1.1 eV too low; no alloy or metallic compound was checked, and of magnetic compounds only two oxides, whose O vacancies were 0.3 and 0.9 eV too high."}, "notes": ["It is in a supercell of 128 atoms that repeats every 11.9 Å.", "In the compound the chemical potential of S is at most its element's, and wherever it is lower, the vacancy costs less by as much.", "Only the neutral defect was calculated, though in a crystal with a gap a charged one may cost less.", "An element's sites are numbered in the order in which the structure lists them.", "The values leave out spin–orbit coupling.", "The remaining notes are on the crystal's structure and ground state.", "The gap in r²SCAN is typically 20 to 30% too narrow, by our tests."], "structure": {"cell": {"a": 5.967, "b": 18.898, "c": 5.975}, "sites": [["Sr", "8d", 0.2469, 0.073, -0.0024], ["Sn", "4c", 0.343, 0.25, 0.5727], ["S", "4c", 0.2511, 0.25, -0.0238], ["S", "8d", 0.2571, 0.6326, -0.0137], ["F", "8d", 0.0008, 0.4997, 0.2525]], "relaxed_in": "r²SCAN", "starting_structure": "a measured one from the Crystallography Open Database"}, "values": {"formation_energy_with_its_atom_put_in_its_element_eV": 1.28, "the_same_with_no_atom_moved_eV": 2.06, "element_as": "orthorhombic S₈ (space group Fddd)", "change_of_net_moment_muB": 0.0}, "ground_state": {"method": "r²SCAN", "program": "dft", "energy_above_hull_meV_per_atom": 0, "magnetic_order": "none"}, "notes_on_the_results": {"notes": ["Of the sites that DFT relaxed, the cheapest is S2.", "Relaxing moves the nearest atom, Sn, by 0.29 Å inwards.", "The crystal's gap in r²SCAN is 2.53 eV, and the vacancy leaves 2.0 electrons in it, about 0.6 eV above the valence band.", "A learned potential (PET-OMat) gave DFT its first guesses, and found no other low minimum by pushing the atoms around this vacancy. From the undistorted crystal, DFT reached the same energy. Also relaxed: S1, 0.29 eV higher (its largest move is Sn's 0.43 Å and its shortest new contact is Sn–Sn at 2.95 Å)."]}, "run_times": {"this_property": ["The learned potential PET-OMat, relaxations of a supercell with a vacancy (127 atoms, 2 defect positions): 83 s on 16 vCPUs (AMD EPYC).", "r²SCAN relaxation in a fixed cell, 5 runs (3 k-points): from 70 s (127 atoms, 5 steps) to 2.3 min (127 atoms, 9 steps) on 16 vCPUs (Intel Xeon), summing to 7.6 min.", "r²SCAN single point, 12 runs: from 23 s (32 atoms, 48 k-points) to 2.8 min (127 atoms, 3 k-points, spin-polarised) on 16 vCPUs (Intel Xeon), summing to 16 min.", "r²SCAN single point (32 atoms, 12 k-points): 29 s on 4 vCPUs (Intel Xeon).", "Together these used 6.8 vCPU-hours.", "Its runs, timed or not, include those on the perfect crystal, but not any shared ones behind its element's energy."]}}